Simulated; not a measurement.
{"formula": "Rh6Ge2Si", "space_group": "P-62m", "property": "orbital make-up of the electronic states", "method": {"name": "r²SCAN, with Löwdin's projections of the states", "program": "our DFT code", "known_error": "In our tests on 61 crystals, our DFT code and VASP agreed within 0.05 eV on a centre and 1 point on a share nine times in ten, but another choice of orbitals often changes a share by 10 to 60% of itself, and typically moves a centre by 0.1 eV, or by 0.3 for an early metal's d and 0.7 for a metal's p."}, "notes": ["Our DFT code projects the states on free atoms' orbitals, made orthogonal by Löwdin's method, and our own script averages over energy, so counts and shares are approximate.", "A shell's centre is the mean energy of the middle 80% of its filled states, over all its element's atoms, and its marks are the means around their 10% and 90% points. Its count includes its share of the bonds, so a formally empty shell has one too.", "Energies are from the Fermi level, and states are counted down to −12 eV, or −17 for Ge 4s, Ge 4p and Si 3p. A shell may have gaps between its marks, so its centre is a mean and needn't be a level. Weight in a distant band can pull a mark far out, and the centre too.", "Densities of states are of both spins, and are converged to about 5%, except beside narrow peaks and in dips. Those at the Fermi level are averaged over about 0.1 eV, so beside a steep edge they take in its tail.", "The rest of the states lies in shells that aren't named, such as most elements' outer s, or in no orbital, as between the atoms. Most metals' empty p shells aren't projected on, so their neighbours' counts and shares take in part of that weight."], "structure": {"cell": {"a": 6.255, "c": 3.725}, "sites": [["Rh", "3f", 0.2525, 0, 0], ["Rh", "3g", 0.6043, 0, 0.5], ["Ge", "2c", "1/3", "2/3", 0], ["Si", "1b", 0, 0, 0.5]], "relaxed_in": "r²SCAN", "starting_structure": "a calculated one from the Open Quantum Materials Database"}, "values": {"filled_shells": {"Rh 4d": {"electrons_per_atom": 8.4, "centre_eV": -2.68, "lower_mark_eV": -5.3, "upper_mark_eV": -0.7}, "Ge 4s": {"electrons_per_atom": 1.3, "centre_eV": -9.77, "lower_mark_eV": -10.8, "upper_mark_eV": -5.6}, "Ge 4p": {"electrons_per_atom": 2.6, "centre_eV": -4.35, "lower_mark_eV": -6.1, "upper_mark_eV": -1.8}, "Si 3p": {"electrons_per_atom": 2.6, "centre_eV": -4.74, "lower_mark_eV": -6.3, "upper_mark_eV": -2.0}}, "states_at_the_fermi_level_per_eV_per_atom": 0.81, "mean_states_per_eV_per_atom_in_ranges_from_the_fermi_level": {"−1.5 to 0 eV": 1.14, "−0.3 to 0 eV": 0.8, "0 to 0.3 eV": 0.83, "0 to 1.5 eV": 0.47}, "shares_at_the_fermi_level_percent": {"Rh 4d": 89, "Ge 4p": 5, "Si 3p": 2, "Ge 4s": 1, "the rest": 4}, "states_at_the_fermi_level_per_eV_per_atom_of_its_element": {"Rh 4d": 1.08, "Ge 4s": 0.025, "Ge 4p": 0.18, "Si 3p": 0.16}}, "ground_state": {"method": "r²SCAN", "program": "our DFT code", "energy_above_hull_meV_per_atom": 71, "magnetic_order": "none"}, "notes_on_the_results": {"notes": ["Within 1.5 eV of the Fermi level the density of states, per eV and atom and averaged over about 0.1 eV, is highest (2.13) at the lower end of that range. Within 1.5 eV of the Fermi level it is lowest (0.095) at the upper end of that range."]}, "run_times": {"this_property": ["Our DFT code, r²SCAN single point with density of states (9 atoms, 490 k-points, 2,592-point k-mesh for the density of states): 69 s on 4 vCPUs (AMD EPYC)."]}}